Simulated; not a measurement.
{"subject": "a clean grain boundary", "material": "Ta (bcc)", "boundary": "Σ9 (110)/(-7-78)[1-10] asymmetric tilt boundary", "method": "Plane-wave PAW DFT in our DFT code, at 0 K, without vibrations or spin–orbit coupling. The cell is a periodic bicrystal of 226 atoms, with two equivalent boundaries about 15 Å apart. r²SCAN relaxed its atoms (to 0.01 eV/Å, from a shaken start in place of the program's test for saddles) and its third vector, with the other two held at r²SCAN's bulk lattice. The boundary's energy is the bicrystal's excess over the perfect crystal, on the same k-points in the plane. The work of separation is the energy to part one boundary into two faces in the same repeat, so it has no plastic work and no larger reconstruction. The faces are as the cut leaves them, and may keep part of the boundary. r²SCAN relaxed the faces on a coarser mesh, and their energy is on the bicrystal's. The values in PBEsol and RPBE are single points on r²SCAN's structures, scaled evenly to each method's own bulk volume. The bicrystal's mesh has 24 k-points, a Gaussian smearing of 0.15 eV is extrapolated to none, and the smooth cutoff's middle is 450 eV in r²SCAN, 450 eV in PBEsol and 450 eV in RPBE. The search for lower electronic states was on for these energies.", "search": "Potentials only proposed the structures. 5,908 trials, many with annealing, varied the grains' slide and the boundary's number of atoms, in repeats of up to 2 coincidence cells. Most ran on the learned potential NEP89, and the learned potential PET-MAD ranked the best. The first two searches, which were independent, ended on the same energy. r²SCAN relaxed 8 candidates, and this is the lowest that ended soundly, or the simplest within 0.003 J/m² plus 0.7% of it. The cut is the weakest that the potential found among 143 flat and wavy ones, with the two weakest compared in r²SCAN.", "lab_check": "This sort missed its lab check, of clean boundaries in metals. The median of three of our higher-energy boundaries stood for a polycrystal. The energies were measured hot, and ours are at 0 K. Works of separation are unchecked.", "our_tests": "These are of samples from all our crystals. Of 62 boundaries searched again, about three times as long and from other seeds, 4 fell by 3 to 5% in energy and no other by over 1%. In 30, grains 1.7 times as thick changed the energy by 1.3% on average (at most 6.5%), and the excess volume by 0.03 Å (10% of its mean). Relaxing 13 again, with no symmetry and the program's own tolerances and test for saddles, left 12 within 0.5%, while one grain of the other transformed. On six, VASP's r²SCAN was within 3% of our DFT code's in the work of separation, and in the energy within 4%, or 0.003 J/m² for a twin of 0.02.", "doubts": ["Some of these results are doubtful; see the notes after them."], "geometry": {"disorientation_deg": 38.9, "lower_grain's_directions": {"x": "[1-10]", "y": "[00-1]"}, "r²SCAN_lattice_constants_A": [3.305, 3.305, 3.305], "in_series": ["the misorientation of the (114) twin, on other planes through [1-10], at 70.5° (the plane's inclination to (114))"]}, "boundary_energy_J_m2": {"r²SCAN": 1.39, "PBEsol": 1.45, "RPBE": 1.28}, "work_of_separation_J_m2": {"r²SCAN": 4.14, "PBEsol": 4.16, "RPBE": 3.53}, "agreement": "The methods agree on the sign of the boundary's energy, and span 12% of r²SCAN's value. The methods agree on the sign of the work of separation, and span 15% of r²SCAN's value.", "r²SCAN_plain_faces": {"about": "r²SCAN relaxed the perfect crystal's slab, 14 Å thick or more and in its smallest repeat, at the flat cut on this plane that the potential found weakest. Where the grains' planes differ, it's the mean of their two slabs. The work to those faces is the work of that cleaving less the boundary's energy.", "work_of_cleaving_the_perfect_crystal_J_m2": 5.54, "work_of_separation_to_those_faces_J_m2": 4.15}, "r²SCAN_form": {"about": "A bond joins atoms within 3.99 Å. An atom is disturbed if its nearest shells, of twelve or more atoms, lie, as a root mean square, over a tenth of the shortest bond from their places in either grain. A hole's radius is the distance from its middle to the nearest nucleus. Counts are for one boundary.", "excess_volume_A3_per_A2": 0.18, "repeat_in_coincidence_cells": 2, "repeat's_area_A2": 139.0, "the_boundary's_plane_is": "no mirror or glide plane", "disturbed_atoms_per_nm2": 37.4, "net_bonds_missing_per_nm2": 4.3, "bonds_cut_in_separation_per_nm2": 60.4, "shortest_distances_A": {"bicrystal": {"Ta–Ta": 2.58}, "bulk": {"Ta–Ta": 2.86}}, "roomiest_hole's_radius_A": {"bicrystal": 2.18, "bulk": 1.85}}, "r²SCAN_sites": {"about": "The 12 most disturbed of the boundary's unlike sites, and then the bulk's.", "columns": ["element", "height_over_the_boundary_A", "in_each_repeat", "bonds", "shortest_bond_A", "mean_bond_A", "voronoi_volume_A3"], "rows": [["Ta", 0.8, 1, 12, 2.72, 2.91, 17.0], ["Ta", -1.63, 1, 14, 2.71, 3.1, 17.9], ["Ta", -1.64, 1, 14, 2.71, 3.1, 18.0], ["Ta", 0.72, 1, 15, 2.63, 3.2, 19.3], ["Ta", 0.28, 1, 12, 2.58, 3.02, 17.7], ["Ta", 0.94, 1, 15, 2.65, 3.22, 20.2], ["Ta", 0.72, 1, 13, 2.74, 3.13, 18.9], ["Ta", -1.06, 1, 15, 2.75, 3.13, 19.1], ["Ta", 0.84, 1, 12, 2.75, 2.92, 17.3], ["Ta", 0.93, 1, 15, 2.76, 3.14, 19.2], ["Ta", 0.12, 1, 13, 2.73, 3.04, 18.0], ["Ta", -0.84, 1, 16, 2.9, 3.22, 20.1], ["Ta", "bulk", null, 14, 2.86, 3.05, 18.0]]}, "r²SCAN_other_forms": [{"repeat_in_coincidence_cells": 2, "boundary_energy_J_m2": 1.408, "excess_volume_A3_per_A2": 0.2}, {"repeat_in_coincidence_cells": 2, "boundary_energy_J_m2": 1.41, "excess_volume_A3_per_A2": 0.16}], "r²SCAN_structure": {"about": "The relaxed bicrystal, in Cartesian Å. One boundary lies at z = 14.85, and the other at about 0.", "cell": [[9.347, 0.0, 0.0], [2.337, 14.872, 0.0], [2.329, -2.217, 29.693]], "atoms": ["Ta 3.63 2.88 0.07", "Ta 8.05 2.85 0.08", "Ta 3.51 13.89 0.40", "Ta 10.48 9.74 1.04", "Ta 3.49 5.35 1.26", "Ta 5.84 9.94 1.43", "Ta 8.16 5.22 1.45", "Ta 5.85 0.42 1.59", "Ta 3.49 11.43 1.64", "Ta 10.40 6.72 1.73", "Ta 5.92 13.14 1.74", "Ta 10.46 13.16 1.74", "Ta 1.19 3.43 1.74", "Ta 3.53 8.28 1.78", "Ta 5.83 3.32 1.81", "Ta 2.67 0.98 1.83", "Ta 8.08 8.31 1.84", "Ta 9.04 0.99 1.84", "Ta 5.87 6.61 1.90", "Ta 8.25 11.43 1.96", "Ta 3.51 13.53 3.56", "Ta 3.54 3.29 3.69", "Ta 8.17 3.29 3.80", "Ta 1.15 4.98 4.01", "Ta 3.51 9.94 4.02", "Ta 10.54 8.34 4.02", "Ta 3.48 6.60 4.03", "Ta 10.57 11.56 4.03", "Ta 5.85 4.98 4.04", "Ta 5.81 11.56 4.04", "Ta 8.20 6.61 4.06", "Ta 8.19 13.20 4.06", "Ta 5.81 8.32 4.08", "Ta 5.85 1.62 4.09", "Ta 1.18 1.68 4.14", "Ta 8.16 9.90 4.15", "Ta 3.61 -0.03 4.16", "Ta 8.09 -0.02 4.18", "Ta 3.50 11.62 6.27", "Ta 3.51 4.93 6.30", "Ta 3.48 1.72 6.31", "Ta 5.86 3.31 6.32", "Ta 10.52 6.61 6.33", "Ta 8.18 4.93 6.34", "Ta 5.84 6.60 6.35", "Ta 3.50 8.27 6.35", "Ta 1.15 3.33 6.35", "Ta 1.17 -0.03 6.36", "Ta 5.85 13.20 6.38", "Ta 8.21 1.70 6.39", "Ta 10.52 9.93 6.39", "Ta 10.51 13.21 6.40", "Ta 8.18 11.57 6.40", "Ta 5.84 -0.02 6.40", "Ta 8.18 8.26 6.40", "Ta 5.83 9.94 6.42", "Ta 5.86 4.94 8.63", "Ta 3.50 6.62 8.65", "Ta 3.50 0.02 8.65", "Ta 3.51 3.30 8.65", "Ta 1.18 1.67 8.66", "Ta 10.51 4.95 8.66", "Ta 3.48 13.17 8.66", "Ta 5.83 1.67 8.67", "Ta 8.17 0.03 8.70", "Ta 10.53 11.54 8.70", "Ta 8.18 6.60 8.71", "Ta 5.84 8.27 8.71", "Ta 3.51 9.94 8.71", "Ta 10.51 8.26 8.72", "Ta 5.82 11.56 8.74", "Ta 8.20 13.15 8.74", "Ta 8.17 9.94 8.75", "Ta 8.19 3.26 8.78", "Ta 1.25 0.02 10.87", "Ta 5.73 0.03 10.89", "Ta 3.52 4.98 10.90", "Ta 10.50 13.19 10.91", "Ta 5.83 13.25 10.96", "Ta 5.88 6.55 10.97", "Ta 3.49 1.68 10.99", "Ta 3.49 8.26 10.99", "Ta 5.83 9.89 11.02", "Ta 5.88 3.31 11.02", "Ta 10.47 3.31 11.02", "Ta 8.21 8.28 11.03", "Ta 10.49 6.53 11.03", "Ta 8.17 4.93 11.03", "Ta 10.53 9.90 11.04", "Ta 3.52 11.58 11.25", "Ta 8.15 11.58 11.36", "Ta 8.18 1.34 11.49", "Ta 3.43 3.45 13.09", "Ta 5.81 8.26 13.15", "Ta 11.99 13.88 13.21", "Ta 3.60 6.56 13.21", "Ta 6.68 -0.98 13.22", "Ta 5.85 11.56 13.24", "Ta 8.16 6.59 13.27", "Ta 10.49 11.44 13.31", "Ta 10.57 1.71 13.31", "Ta 5.76 1.73 13.31", "Ta 10.63 8.15 13.32", "Ta 8.20 3.44 13.41", "Ta 3.49 -0.42 13.46", "Ta 3.52 9.66 13.60", "Ta 5.84 4.93 13.62", "Ta 8.20 9.52 13.79", "Ta 10.55 5.13 14.01", "Ta 8.17 0.98 14.65", "Ta 3.64 12.02 14.97", "Ta 8.05 11.99 14.98", "Ta 3.50 1.77 15.13", "Ta 3.63 4.59 15.57", "Ta 6.40 7.43 15.57", "Ta 9.41 7.45 15.65", "Ta 8.09 5.04 15.68", "Ta 5.72 -0.05 15.69", "Ta 10.62 -0.05 15.70", "Ta 10.56 10.21 15.78", "Ta 3.10 7.29 15.79", "Ta 5.83 10.40 15.82", "Ta 10.51 13.24 15.96", "Ta 10.04 2.79 16.10", "Ta 6.33 2.76 16.11", "Ta 5.84 13.37 16.53", "Ta 8.11 9.45 17.01", "Ta 3.57 9.56 17.07", "Ta 10.57 5.36 17.19", "Ta 5.75 5.33 17.28", "Ta 8.18 1.08 17.51", "Ta 3.50 1.26 17.66", "Ta 12.85 12.18 17.71", "Ta 8.18 12.16 17.72", "Ta 10.59 8.17 18.04", "Ta 5.74 8.18 18.10", "Ta 8.18 3.91 18.25", "Ta 3.48 4.00 18.29", "Ta 8.14 6.75 18.42", "Ta 5.83 -0.04 18.51", "Ta 10.52 -0.04 18.51", "Ta 10.49 10.85 18.72", "Ta 5.86 10.88 18.76", "Ta 3.48 6.73 18.97", "Ta 10.51 2.73 19.19", "Ta 5.84 2.74 19.23", "Ta 8.17 -1.31 19.47", "Ta 3.51 -1.29 19.52", "Ta 8.19 9.52 19.82", "Ta 3.50 9.55 19.87", "Ta 10.47 5.52 20.01", "Ta 5.86 5.51 20.06", "Ta 8.18 1.47 20.32", "Ta 3.50 1.49 20.36", "Ta 8.17 12.28 20.55", "Ta 12.85 12.30 20.56", "Ta 10.53 8.25 20.86", "Ta 5.83 8.26 20.87", "Ta 8.17 4.20 21.06", "Ta 3.50 4.24 21.07", "Ta 10.51 0.15 21.32", "Ta 5.84 0.17 21.33", "Ta 10.51 11.01 21.57", "Ta 5.84 11.02 21.59", "Ta 8.16 6.95 21.80", "Ta 3.51 6.96 21.87", "Ta 10.51 2.92 22.06", "Ta 5.84 2.94 22.10", "Ta 8.17 -1.12 22.37", "Ta 3.51 -1.10 22.38", "Ta 8.18 9.72 22.65", "Ta 12.85 9.74 22.68", "Ta 10.50 5.70 22.87", "Ta 5.85 5.70 22.94", "Ta 8.17 1.63 23.16", "Ta 3.50 1.65 23.17", "Ta 8.17 12.49 23.42", "Ta 12.85 12.51 23.43", "Ta 10.51 8.41 23.68", "Ta 5.85 8.45 23.68", "Ta 8.18 4.40 23.87", "Ta 3.48 4.40 23.88", "Ta 10.51 0.35 24.18", "Ta 5.84 0.37 24.19", "Ta 10.51 11.17 24.38", "Ta 5.84 11.19 24.42", "Ta 8.15 7.14 24.69", "Ta 3.54 7.13 24.73", "Ta 10.51 3.10 24.87", "Ta 5.83 3.14 24.93", "Ta 8.17 -0.93 25.23", "Ta 3.50 -0.91 25.28", "Ta 8.18 9.92 25.52", "Ta 12.85 9.92 25.56", "Ta 10.53 5.92 25.77", "Ta 8.15 1.78 25.98", "Ta 3.52 1.80 26.03", "Ta 12.84 12.70 26.24", "Ta 8.18 12.69 26.24", "Ta 5.87 5.90 26.32", "Ta 10.54 8.65 26.46", "Ta 5.84 8.75 26.49", "Ta 8.28 4.48 26.64", "Ta 3.43 4.48 26.70", "Ta 5.83 0.49 27.02", "Ta 10.51 0.48 27.03", "Ta 10.51 11.39 27.09", "Ta 5.83 11.57 27.23", "Ta 8.26 7.32 27.46", "Ta 12.79 7.29 27.55", "Ta 10.45 3.09 27.67", "Ta 5.91 3.20 27.74", "Ta 8.17 -0.71 28.21", "Ta 7.69 9.89 28.64", "Ta 13.32 9.86 28.64", "Ta 3.51 -0.58 28.78", "Ta 8.19 2.25 28.93", "Ta 10.91 5.37 28.96", "Ta 3.45 2.45 28.97", "Ta 12.74 12.70 29.05", "Ta 5.95 -2.17 29.05", "Ta 5.92 7.62 29.06", "Ta 4.60 5.21 29.10", "Ta 7.61 5.22 29.17", "Ta 10.38 8.06 29.18", "Ta 10.52 10.89 29.61"]}, "notes_on_the_results": {"doubts": ["The grains are distorted even in their middles (an atom's neighbours lie up to 0.19 Å from their places), so the two boundaries interact. ", "Its other forms may differ from it only in their grains' thickness.", "In r²SCAN the cleaved cell is spin-polarised."]}, "run_times": ["search for the boundary's low forms, on the learned potential NEP89 (in LAMMPS) and the learned potential PET-MAD, 4 runs: 1,126 to 1,485 s each on 16 vCPUs (AMD EPYC).", "r²SCAN relaxation of the bulk, in our DFT code (1 atoms): 16 s on 16 vCPUs (AMD EPYC).", "r²SCAN relaxation of one form of the boundary, with single points of it and of the perfect crystal, in our DFT code, 4 runs (200 to 246 atoms): 1,298 to 8,313 s each on 32 vCPUs (AMD EPYC, Intel Xeon).", "r²SCAN relaxation of one form of the boundary, with single points of it and of the perfect crystal, in our DFT code, 3 runs (104 to 119 atoms): 1,423 to 3,864 s each on 16 vCPUs (Intel Xeon).", "r²SCAN relaxation of one form of the boundary, with single points of it and of the perfect crystal, in our DFT code (196 atoms): 62 s on one H100.", "r²SCAN single points of the bicrystal and the perfect crystal, in our DFT code, 3 runs (196 to 246 atoms): 209 to 376 s each on one H100.", "search for the weakest cut, on the learned potential PET-MAD (226 atoms): 300 s on 16 vCPUs (Intel Xeon).", "r²SCAN relaxation and single point of the cleaved cell, in our DFT code, 3 runs (54 to 226 atoms): 263 to 1,214 s each on one H100.", "PBEsol relaxation of the bulk, in our DFT code (1 atoms): 15 s on 16 vCPUs (AMD EPYC).", "PBEsol single points of the bicrystal and the perfect crystal, in our DFT code (226 atoms): 165 s on one H100.", "PBEsol single point of the cleaved cell, in our DFT code (226 atoms): 85 s on one H100.", "RPBE relaxation of the bulk, in our DFT code (1 atoms): 19 s on 16 vCPUs (AMD EPYC).", "RPBE single points of the bicrystal and the perfect crystal, in our DFT code (226 atoms): 153 s on one H100.", "RPBE single point of the cleaved cell, in our DFT code (226 atoms): 109 s on one H100.", "search for the perfect crystal's weakest flat cut, on the learned potential PET-MAD (6 atoms): 31 s on 8 vCPUs (AMD EPYC).", "r²SCAN relaxation and single point of the cleaved cell, in our DFT code (6 atoms): 177 s on 8 vCPUs (Intel Xeon)."]}